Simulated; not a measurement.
{"formula": "La2MgO4", "space_group": "I4/mmm", "property": "spin–orbit splittings at the band edges", "method": {"name": "r²SCAN with spin–orbit coupling", "program": "dft", "known_error": "In our tests on 11 semiconductors with no atom heavier than tellurium, r²SCAN's split-off energies were typically 5% under the measured ones (in Carrier and Wei, arXiv:cond-mat/0403409), while its gaps are usually too narrow, and its spin splittings have had only one test against measurement (Sakano et al., arXiv:1205.3005)."}, "notes": ["The bands, and so the gap, were made self-consistent with spin–orbit coupling, with no atom moved.", "The crystal has an inversion, which with time reversal keeps every level twofold, so no band's spins are split.", "Coordinates of k are in the reciprocal axes of the conventional cell.", "The remaining notes are on the crystal's structure and ground state.", "The gap in r²SCAN is typically 20 to 30% too narrow, by our tests."], "caution": "The crystal's structure or ground state is in some doubt; see the notes after the results.", "structure": {"cell": {"a": 3.892, "c": 12.539}, "sites": [["La", "4e", 0, 0, 0.363], ["Mg", "2a", 0, 0, 0], ["O", "4c", 0, 0.5, 0], ["O", "4e", 0, 0, 0.1773]], "relaxed_in": "r²SCAN", "starting_structure": "a calculated one from the Alexandria database"}, "values": {"r²SCAN_gap_without_the_coupling_eV": 2.87, "r²SCAN_gap_with_the_coupling_eV": 2.86, "valence_top_at": "near k = (0.11, 0.06, 0)", "conduction_bottom_at": "zone-boundary point k = (0, 0, 1)", "valence_spin_splitting_meV": 0, "valence_spin_splitting_coefficient_α_eV_Å": 0, "conduction_spin_splitting_meV": 0, "conduction_spin_splitting_coefficient_α_eV_Å": 0}, "ground_state": {"method": "r²SCAN", "program": "dft", "energy_above_hull_meV_per_atom": 42, "magnetic_order": "none"}, "notes_on_the_results": {"notes": ["Without the coupling, neither edge is a threefold level that lies clear of the other bands, so no split-off energy is given.", "The remaining notes are on the crystal's structure and ground state.", "Another structure of this formula, one from the Materials Project in space group Cmce, lies 7 meV per atom below the crystal."]}, "run_times": {"this_property": ["r²SCAN+SOC single point with band energies (7 atoms, 100 k-points, with a search for the band edges over many further k-points): 9 s on 16 vCPUs (AMD EPYC)."]}}